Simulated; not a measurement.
{"material": "amorphous Si₆₀B₃₂Zr₈ oxide", "nominal_atomic_percent": {"B": 11.27, "O": 64.79, "Si": 21.13, "Zr": 2.82}, "how_its_cells_were_made": "The learned potential PET-MAD-S 1.6 cooled 6 melts of about 100 atoms (starting temperature 4300 to 4500 K) at 120 K/ps, with its pressure corrected to DFT's, to 45% of their starting temperature, and then to 300 K in a few ps. VASP, in r²SCAN+rVV10 without spin, then relaxed each glass's atoms and volume at 0 K. Springs kept the hot anions from pairing. So fast a quench leaves more disorder than a real glass has, and the composition may really crystallise or unmix.", "cell": "Number 3 of 6. One cell's values scatter about the glass's.", "atoms_in_the_cell": {"B": 12, "O": 64, "Si": 21, "Zr": 2}, "structure": {"method": "A learned potential's quench, last relaxed in r²SCAN+rVV10 by our DFT code.", "cubic_cell_side_angstrom": 11.158, "positions_angstrom": {"B": [[2.85, 3.85, 0.38], [7.37, 3.2, 6.75], [6.51, 7.34, 0.6], [10.26, 3.05, 3.19], [10.35, 5.35, 0.18], [7.99, 3.77, 2.71], [6.34, 10.26, 9.67], [2.66, 6.1, 8.26], [5.95, 11.05, 0.76], [4.64, 3.24, 10.1], [2.56, 3.67, 5.42], [0.02, 9.2, 7.78]], "O": [[5.26, 3.62, 0.09], [9.36, 3.89, 2.57], [2.9, 10.3, 5.01], [7.41, 7.9, 10.87], [3.55, 3.78, 6.32], [9.83, 2.01, 3.98], [5.01, 0.45, 1.58], [0.75, 9.56, 0.51], [0.17, 1.39, 7.52], [4.79, 1.04, 4.6], [6.06, 6.08, 0.33], [2.05, 5.98, 7.04], [4.21, 8.9, 6.68], [2.49, 3.35, 1.55], [0.42, 3.25, 2.97], [8.52, 1.91, 11.1], [8.55, 2.81, 6.17], [5.76, 11.04, 6.71], [2.59, 0.71, 0.3], [5.02, 3.13, 8.88], [7.15, 4.25, 7.5], [9.94, 8.31, 10.43], [4.85, 8.91, 4.02], [3.94, 5.77, 8.5], [6.1, 8.04, 1.7], [7.47, 0.78, 4.87], [5.72, 6.16, 6.27], [7.29, 11.14, 1.04], [6.67, 7.07, 4.07], [7.47, 3.11, 3.77], [2.71, 7.58, 4.84], [8.41, 6.74, 6.15], [5.9, 9.43, 8.69], [2.9, 5.13, 0.05], [7.56, 10.91, 9.62], [0.85, 9.65, 6.81], [7.15, 4.29, 1.79], [10.23, 4.02, 11.09], [2.3, 1.41, 5.59], [9.21, 6.11, 0.26], [9.6, 2.82, 8.93], [1.63, 7.99, 2.56], [3.21, 9.73, 1.55], [7.65, 4.2, 10.33], [1.82, 5.52, 3.12], [10.55, 5.68, 6.94], [9.79, 10.85, 11.02], [1.22, 4.05, 5.64], [1.74, 6.47, 9.23], [3.22, 2.93, 10.45], [6.76, 8.63, 6.28], [10.24, 8.25, 7.53], [4.13, 6.73, 2.85], [2.89, 3.4, 4.09], [2.75, 0.78, 8.75], [5.51, 10.47, 10.75], [2.79, 0.78, 2.93], [0.79, 3.91, 8.22], [6.18, 2.48, 6.37], [0.79, 2.02, 10.0], [0.42, 5.94, 0.3], [2.52, 7.65, 0.17], [8.76, 6.61, 8.82], [0.2, 9.87, 9.02]], "Si": [[5.68, 9.48, 7.1], [1.87, 3.91, 2.96], [8.97, 3.26, 10.35], [3.22, 0.68, 4.48], [5.46, 7.65, 3.15], [3.65, 8.87, 5.14], [2.58, 6.92, 3.35], [3.41, 0.17, 1.58], [6.58, 4.56, 0.33], [8.38, 2.12, 4.71], [10.76, 9.66, 10.53], [8.78, 7.23, 10.32], [0.01, 2.55, 8.64], [2.31, 1.5, 10.11], [6.04, 1.03, 5.62], [0.82, 4.93, 6.95], [1.86, 6.29, 10.81], [8.31, 0.32, 10.97], [6.88, 7.1, 5.71], [1.98, 8.77, 1.19], [9.48, 6.82, 7.35]], "Zr": [[1.69, 0.27, 7.09], [5.08, 4.55, 7.32]]}}, "density": {"method": "The volume that VASP's r²SCAN+rVV10 gave after the learned potential's quench.", "known_error": "It was 4% from the measured density (root mean square) in 45 oxide glasses and dense films.", "g_per_cm3": 2.3}, "thermal_conductivity": {"method": "Calculated by the harmonic theory of Allen and Feldman, in r²SCAN+rVV10 without spin, by our plane-wave PAW DFT code. That relaxed the cell's atoms again at its volume, to 0.003 eV/Å, and found its force constants by perturbation theory, at 500 eV and Γ. They were interpolated to 4×4×4 wavevectors, with the long-ranged forces of the Born charges. A mode's diffusivity sums its couplings to the others by the heat flux, and we gave that sum's delta function a Gaussian's standard deviation of 1.7 meV, which is four spacings of the lower half of the modes. The modes have Bose–Einstein statistics, and the structure is frozen at every temperature. Anharmonicity, the long free paths of sound waves, any electrons' heat and a film's interfaces are left out.", "known_error": "It usually reads low, and it failed its check on films. For about 55 bulk oxide glasses at room temperature, it gave a median 0.8 of the measured value, and 0.65 to 1.1 for eight in ten. About a quarter of those were measured as diffusivities, which we multiplied by our own heat capacities. For 19 oxide and nitride films the median was 0.8 too, but that range was 0.5 to 1.6, and it predicted the changes between one laboratory's films no better than assuming none. In–Zn and In–Ga–Zn oxides read 0.45 to 0.75, and no oxide of Hf or Zr could be checked. Other temperatures are nearly unchecked, and the cold values can be much lower still, as Si₃N₄'s was at 100 K.", "at_300_k_w_per_m_k": 0.71, "along_x_y_and_z_at_300_k_w_per_m_k": [0.752, 0.702, 0.675], "by_temperature_w_per_m_k": {"100 K": 0.375, "150 K": 0.502, "200 K": 0.592, "250 K": 0.658, "300 K": 0.71, "400 K": 0.783, "500 K": 0.832, "600 K": 0.865}}, "dielectric_response": {"method": "Perturbation theory in r²SCAN+rVV10 by our DFT code, on a shifted 2×2×2 mesh, with the ions' part from the harmonic modes at Γ. One soft mode can dominate that part in a cell.", "known_error": "These weren't themselves checked against measurements. In 356 oxide cells both constants were a median 2% above those of a method in VASP, whose static constant erred by about 25% against measured oxides. That one was 1.6 to 1.8 times too high for five of nine films with much La or Zr, and only 0.4 to 0.6 of the four highest measured constants, those of Nb₂O₅, SrTa₂O₆, LaLuO₃ and a bismuth borate.", "electronic_dielectric_constant": 2.26, "static_dielectric_constant": 4.22, "mean_born_charges_e": {"B": 2.22, "O": -1.62, "Si": 3.28, "Zr": 4.19}}, "run_times": ["r²SCAN+rVV10 relaxation, perturbation theory with a field and Allen–Feldman sums in our DFT code (99 atoms): 401 s on 16 vCPUs (AMD EPYC)."]}